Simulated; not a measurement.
{"formula": "CoCrTe4", "space_group": "P2/m", "property": "magnetic moments under pressure", "method": {"name": "r²SCAN+rVV10, from cells of slightly less and more volume with the shape and atoms relaxed, at 0 K", "program": "dft", "known_error": "In our tests of r²SCAN on three strongly magnetic metals, the net moment's fall with pressure was within 12% of the measured one in two of them, but three times too small in YFe₂, and in 29 crystals whose d ln m/d ln V was 1 or more, another meta-GGA found no magnetic order in half, and typically differed by a factor of two in the rest."}, "notes": ["Its molecules, chains or layers are only weakly bound to one another, so the modulus, and any slope per GPa, is rough.", "The values leave out spin–orbit coupling.", "The remaining notes are on the crystal's structure and ground state.", "r²SCAN+rVV10 can give a metal moments that are too large, or that the real one lacks, and can choose the wrong order."], "structure": {"cell": {"a": 5.787, "b": 3.796, "c": 6.627, "beta": 89.29}, "sites": [["Co", "1a", 0, 0, 0], ["Cr", "1f", 0, 0.5, 0.5], ["Te", "2m", 0.2561, 0, 0.6784], ["Te", "2n", 0.237, 0.5, 0.1494]], "relaxed_in": "r²SCAN+rVV10", "starting_structure": "a calculated one from the Alexandria database"}, "values": {"log_moment_slope_with_log_volume": 0.43, "hydrostatic_bulk_modulus_GPa": 43.0}, "ground_state": {"method": "r²SCAN+rVV10", "program": "dft", "energy_above_hull_meV_per_atom": 54, "magnetic_order": "antiferromagnetic"}, "notes_on_the_results": {"notes": ["With 2% less and more volume (steps of 0.02 in ln V), and the shape and atoms relaxed, in the same magnetic order, the pressure changes by +0.92 and −0.80 GPa, which is a bulk modulus of 43.0 GPa. Each 1% of volume changes a by 0.64%, b by 0.16% and c by 0.20%, and the angles too.", "The integral of the spin density's size, which is 0.70 μB per atom, changes by −0.85% when squeezed and by +0.87% when stretched, so d ln m/d ln V is 0.43."]}, "run_times": {"this_property": ["r²SCAN+rVV10 relaxation in a fixed cell, 9 runs (12 atoms, 324 k-points, spin-polarised): from 24 s (1 step) to 68 s (3 steps) on 16 vCPUs, summing to 7.2 min."]}}